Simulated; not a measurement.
{"formula": "Mo3CrB4", "space_group": "Amm2", "property": "optical response and colour of a metal", "method": {"name": "r²SCAN", "program": "dft", "known_error": "In our tests on 21 metals, its reflectance near 633 nm missed the measured one by 4 percentage points in the median, but by 19 to 28 in copper, TiN and AuAl₂, and in an earlier test by 38 in VN."}, "notes": ["The spectrum is that of independent particles, without local fields or spin–orbit coupling. The free electrons' damping isn't calculated, but taken as 0.1 eV. The transitions between bands are smeared by 0.1 eV, and their lifetimes, which would smooth peaks and dips, are left out.", "A reflectance is a flat surface's at normal incidence, and the colour is that of its mirror reflection in daylight. They and ε are means over polarisations. The film is free-standing and has that mean ε, and the sunlight is AM1.5G. The sphere is far smaller than the wavelength, and a value for a range is a mean over photon energy.", "These are the figures of the magnetic order that is given, and can change much with that order. The plasma energy and colour can be far off if the moments are false.", "The lowest plasmon is taken as the first energy at which ε₁ rises through zero with an ε₂ under 2, or under 5 if that zero is sharp.", "The remaining notes are on the crystal's structure and ground state.", "r²SCAN puts the magnetic metals Cr, Fe and Co too low in energy beside many of their compounds, so one that has been made can seem unstable, most of all where that element is among its competing phases.", "r²SCAN can give a metal moments that are too large, or that the real one lacks, and can choose the wrong order."], "caution": "The crystal's structure or ground state is in some doubt; see the notes after the results.", "values": {"unscreened_plasma_energy_of_free_electrons_eV": 4.36, "least_unscreened_plasma_energy_over_polarisations_eV": 4.14, "polarisation_of_plasmon_and_onset": "none, as they are those of the mean ε", "lowest_plasmon_eV": null, "interband_onset_eV": null, "reflectance_percent": {"450 nm": 48, "550 nm": 57, "633 nm": 59, "650 nm": 59}, "permittivity_at_633_nm": {"ε1": -3.4, "ε2": 23}, "interband_ε2": {"0.5 eV": 102, "0.75 eV": 71, "1 eV": 42, "1.25 eV": 36, "1.5 eV": 34, "2 eV": 23, "3 eV": 14, "5 eV": 15}, "plasmonic_quality_−ε1/ε2_at_633_nm": 0.14, "colour_CIELAB": {"L*": 80, "a*": -1, "b*": 8, "C*": 8}, "sunlight_absorbed_by_an_opaque_piece_percent": 38, "daylight_through_a_10_nm_film_percent": 21, "width_of_hyperbolic_range_eV": 0.0, "absorption_of_a_small_sphere_in_water_um2_per_um3": {"400 to 700 nm": 15, "700 to 1350 nm": 4.1}, "mean_interband_ε2_from_800_to_2500_nm": 53}, "structure": {"cell": {"a": 6.07, "b": 3.147, "c": 8.341}, "sites": [["Mo", "2a", 0, 0, 0], ["Mo", "4c", 0.254, 0, 0.2899], ["Cr", "2b", 0.5, 0, 0.0044], ["B", "2a", 0, 0, 0.7053], ["B", "2b", 0.5, 0, 0.7014], ["B", "4c", 0.2577, 0, 0.5803]], "relaxed_in": "r²SCAN", "starting_structure": "a calculated one, made by putting other elements into a structure from the Materials Project or the Crystallography Open Database and relaxing it with the learned potential PET-OMat"}, "ground_state": {"method": "r²SCAN", "program": "dft", "energy_above_hull_meV_per_atom": 27, "magnetic_order": "ferromagnetic"}, "notes_on_the_results": {"notes": ["The free electrons' plasma energy is 4.36 eV (4.4 along a, 4.1 along b and 4.6 along c). The mean ε₁ first rises through zero at 2.78 eV, but with an ε₂ of 14 that is too damped to count as a plasmon. The mean ε has no plasmon up to 24 eV.", "The mean ε₂ of the transitions between bands is already over 1 at 0.3 eV, the lowest energy that is looked at, so no onset is given.", "At 633 nm, depending on the polarisation, it reflects 63% along a, 60% along b and 54% along c, a contrast of 9 points.", "The absorption of a small sphere of it in water has no strong, clear peak between 0.5 and 5 eV, but rises to 34 μm² per μm³ by 5 eV. The sphere's plasmon needs ε₁ near −3.5 and a small ε₂.", "From 4.37 eV to 5.35 eV, ε₁ is negative for one polarisation and positive for another, and that is the widest of several such stretches. But to count as hyperbolic it has to be larger in size than ε₂ in both, and no such range is 0.05 eV wide. Within that stretch it comes nearest at 4.99 eV, where ε is 1.3 + 15i along a, −2.3 + 15i along b and 2.0 + 14i along c.", "The remaining notes are on the crystal's structure and ground state.", "Another structure of this formula, one from OQMD in space group Imm2, lies 15 meV per atom below the crystal."]}, "run_times": {"this_property": ["r²SCAN single point with independent-particle optics (8 atoms, 1,176 k-points, 588-point k-mesh for the optics, 85 bands, k·p interpolation between the k-points, spin-polarised): 49 s on 16 vCPUs (AMD EPYC)."]}}